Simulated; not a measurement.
{"formula": "CaPd3S4", "space_group": "Pm-3n", "property": "plasma frequency and Fermi velocity", "method": {"name": "r²SCAN", "program": "The DFT code and BoltzTraP2 26.3.1", "known_error": "In our tests on 28 metals, its plasma frequencies missed the measured ones by 13% in the median and were mostly too high, most of all in the magnets Fe and FeSn, at 1.7 and 2.6 times the measured."}, "notes": ["BoltzTraP2 interpolated the bands from 3311 irreducible k-points. The sums over the Fermi surface are at 300 K, without spin–orbit coupling. The plasma frequency is Drude's, unscreened. All electrons are taken to have one mean free path λ, which isn't calculated. Correlations that make electrons heavier are left out."], "caution": "Some of these results are doubtful; see the notes after them.", "structure": {"cell": {"a": 6.662}, "sites": [["Ca", "2a", 0, 0, 0], ["Pd", "6c", 0.25, 0, 0.5], ["S", "8e", 0.25, 0.25, 0.25]], "relaxed_in": "r²SCAN", "starting_structure": "a calculated one from the Open Quantum Materials Database"}, "values": {"plasma_frequency_eV": 0.41, "rms_fermi_velocity_1e5_m_per_s": 2.03, "resistivity_times_mean_free_path_1e-16_ohm_m2": 680}, "ground_state": {"method": "r²SCAN", "program": "dft", "energy_above_hull_meV_per_atom": 31, "magnetic_order": "none"}, "notes_on_the_results": {"notes": ["On their own k-mesh, these sums have 0.029 states per eV and atom at the Fermi level.", "In this method it has few carriers, whose number rests on a slight overlap of the bands, so these figures are only rough.", "The remaining notes are on the crystal's structure and ground state.", "The ground state's bands, in r²SCAN, touch or overlap only slightly, and that functional can close a real gap."]}, "run_times": {"this_property": ["r²SCAN single point with band energies, 2 runs (16 atoms, 5×5×5 k-mesh, bands at 19 k-points): 10 to 15 s each on 4 vCPUs (AMD EPYC).", "r²SCAN single point with band energies, 22 runs (16 atoms, 5×5×5 k-mesh): from 7 s (bands at 40 k-points) to 39 s (bands at 320 k-points) on 16 vCPUs (AMD EPYC), summing to 7.6 min.", "BoltzTraP2, band interpolation and Boltzmann transport, 6 runs (16 atoms, 7 bands): from 2 s (19 irreducible k-points) to 21 s (1,240 irreducible k-points) on 4 vCPUs (Intel Xeon), summing to 37 s.", "BoltzTraP2, band interpolation and Boltzmann transport (16 atoms, 7 bands, 3,311 irreducible k-points): 1.9 min on 32 vCPUs (AMD EPYC).", "Together these used 3.1 vCPU-hours."]}}